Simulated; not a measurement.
{"formula": "Mn3Sn", "space_group": "P6_3/mmc", "property": "orbital make-up of the electronic states", "method": {"name": "r²SCAN, with Löwdin's projections of the states", "program": "our DFT code", "known_error": "In our tests on 61 crystals, our DFT code and VASP agreed within 0.05 eV on a centre and 1 point on a share nine times in ten, but another choice of orbitals often changes a share by 10 to 60% of itself, and typically moves a centre by 0.1 eV, or by 0.3 for an early metal's d and 0.7 for a metal's p."}, "notes": ["Our DFT code projects the states on free atoms' orbitals, made orthogonal by Löwdin's method, and our own script averages over energy, so counts and shares are approximate.", "A shell's centre is the mean energy of the middle 80% of its filled states, over all its element's atoms, and its marks are the means around their 10% and 90% points. Its count includes its share of the bonds, so a formally empty shell has one too.", "Energies are from the Fermi level, and states are counted down to −12 eV, or −17 for Sn 5s and Sn 5p. A shell may have gaps between its marks, so its centre is a mean and needn't be a level. Weight in a distant band can pull a mark far out, and the centre too.", "Densities of states are of both spins, and are converged to about 5%, except beside narrow peaks and in dips. Those at the Fermi level are averaged over about 0.1 eV, so beside a steep edge they take in its tail.", "The rest of the states lies in shells that aren't named, such as most elements' outer s, or in no orbital, as between the atoms. Most metals' empty p shells aren't projected on, so their neighbours' counts and shares take in part of that weight.", "These states are calculated without spin–orbit coupling, which would split Sn 5p.", "The remaining notes are on the crystal's structure and ground state.", "A real form can lie above another if it is made at high pressure or temperature. DFT can also misrank two forms, as r²SCAN puts rutile above anatase, and hcp Co above bcc.", "r²SCAN can give a metal moments that are too large, or that the real one lacks, and can choose the wrong order.", "r²SCAN's large moments on Mn made several metals' volumes over 5% too large in our tests."], "caution": "The crystal's structure or ground state is in some doubt; see the notes after the results.", "values": {"filled_shells": {"Mn 3d": {"electrons_per_atom": 5.7, "centre_eV": -2.97, "lower_mark_eV": -4.4, "upper_mark_eV": -1.0}, "Sn 5s": {"electrons_per_atom": 1.5, "centre_eV": -8.35, "lower_mark_eV": -10.0, "upper_mark_eV": -3.5}, "Sn 5p": {"electrons_per_atom": 3.5, "centre_eV": -3.6, "lower_mark_eV": -6.0, "upper_mark_eV": -0.9}}, "states_at_the_fermi_level_per_eV_per_atom": 0.73, "mean_states_per_eV_per_atom_in_ranges_from_the_fermi_level": {"−1.5 to 0 eV": 0.63, "−0.3 to 0 eV": 0.72, "0 to 0.3 eV": 0.54, "0 to 1.5 eV": 0.8}, "shares_at_the_fermi_level_percent": {"Mn 3d": 73, "Sn 5p": 11, "Sn 5s": 1, "the rest": 15}, "states_at_the_fermi_level_per_eV_per_atom_of_its_element": {"Mn 3d": 0.71, "Sn 5s": 0.035, "Sn 5p": 0.31}}, "structure": {"cell": {"a": 5.743, "c": 4.621}, "sites": [["Mn", "6h", 0.8381, 0.6762, 0.25], ["Sn", "2c", "1/3", "2/3", 0.25]], "relaxed_in": "r²SCAN", "starting_structure": "a measured one from the Crystallography Open Database"}, "ground_state": {"method": "r²SCAN", "program": "our DFT code", "energy_above_hull_meV_per_atom": 17, "magnetic_order": "antiferromagnetic"}, "notes_on_the_results": {"notes": ["Within 1.5 eV of the Fermi level the density of states, per eV and atom and averaged over about 0.1 eV, is highest (1.12) at +1.30 eV. Within 1.5 eV of the Fermi level it is lowest (0.48) at +0.15 eV.", "The remaining notes are on the crystal's structure and ground state.", "The crystal lies 17 meV per atom above another structure of this formula, one built by analogy with a form of Ni₃Sn, in space group Pm-3m.", "A non-collinear magnetic order, of which none was calculated, is likely to be lower.", "In its magnetic order, a distortion strains the crystal by up to 0.4% and shifts atoms by up to 0.04 Å, which is averaged out in the structure that is given."]}, "run_times": {"this_property": ["Our DFT code, r²SCAN single point with density of states (16 atoms, 192 k-points, 1,176-point k-mesh for the density of states, spin-polarised): 5.2 min on 16 vCPUs (Intel Xeon)."]}}